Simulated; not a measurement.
{"formula": "Cs2Cd3Te4", "space_group": "Ibam", "property": "the gap and the moments in a hybrid functional", "method": {"name": "a hybrid functional, starting from the crystal as relaxed in r²SCAN+rVV10", "program": "dft", "settings": {"hybrid": "B3LYP"}, "run_in": "B3LYP", "as_run": ["The DFT code calculated the crystal as relaxed in r²SCAN+rVV10, with no atom moved, in B3LYP, which has 20% exact exchange at every range, with parameters fitted to molecules."], "in_general": "Bands and any moments are made self-consistent in the hybrid from the ground state's magnetic order, with atoms held and without spin–orbit coupling. The less a crystal screens, the more exact exchange it needs. In our tests against 125 nonmagnetic solids' measured gaps, HSE06 was mostly nearer where PBE0 gave under 5 eV, which averaged 0.5 too wide. PBE0 was nearer above. Beyond 6.5 eV both fell short. The DFT code gives the levels and the moments, and our own scripts find the band edges among them.", "caveats": ["Spin–orbit coupling, which is left out, may narrow this gap. In our tests on 257 tellurides, pooled over methods from PBE and r²SCAN to hybrids and G₀W₀, it took 0.2 eV off the gap in the median, and up to 0.6."]}, "notes": ["The DFT code calculated the crystal as relaxed in r²SCAN+rVV10, with no atom moved, in B3LYP, which has 20% exact exchange at every range, with parameters fitted to molecules."], "structure": {"cell": {"a": 6.716, "b": 13.124, "c": 15.493}, "sites": [["Cs", "8j", 0.2309, 0.3779, 0], ["Cd", "4a", 0, 0, 0.25], ["Cd", "8g", 0, 0.2719, 0.25], ["Te", "16k", 0.2267, 0.8699, 0.3595]], "relaxed_in": "r²SCAN+rVV10", "starting_structure": "a measured one from the Crystallography Open Database"}, "values": {"band_gap_by_B3LYP_in_eV": 2.81}, "notes_on_the_results": {"notes": ["Band gap (B3LYP): 2.81 eV, direct, at Γ. Spin–orbit coupling, which is left out, may narrow this gap. In our tests on 257 tellurides, pooled over methods from PBE and r²SCAN to hybrids and G₀W₀, it took 0.2 eV off the gap in the median, and up to 0.6. r²SCAN+rVV10's own gap is 2.17 eV, and direct."]}, "run_times": {"this_calculation": ["B3LYP single point with band energies (18 atoms, 24 k-points, bands at 2 k-points): 55 s on 32 vCPUs (AMD EPYC)."]}}